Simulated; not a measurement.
{"formula": "Y8PdCu2", "space_group": "C2/m", "property": "magnetic ground state among collinear orders", "method": {"name": "r²SCAN", "program": "dft", "known_error": "On metals with no moment on V to Ni or in an f shell in our tests, it told rightly whether a magnet has a net moment or is an antiferromagnet in 4 of 7, gave moments to 7 of 18 that have no magnetic order, and made weak magnets' moments several times too large. Its competing phases and elements may have used any of our builds. Put on one zero, their energies agreed within 0.13 meV per atom in nine of ten, but about one magnetic run in fifty ended in another state."}, "notes": ["The moments are spins alone, and a site's is that within a sphere whose radius is about 0.4 of its atom's shortest bond.", "A label such as Y1 counts that element's sites, in the structure's order."], "caution": "Some of these results are doubtful; see the notes after them.", "values": {"magnetic_order": "ferromagnetic", "kind_of_order_is_decided_in_this_method": true, "net_moment_μB_per_formula_unit": 0.86, "magnetisation_T": 0.035, "site_moments_μB": {"Y1": 0.11, "Y4": 0.05, "Pd": 0.05}, "spin_polarisation_at_fermi_level_percent": -2, "list_of_orders": [{"order": "parallel spins", "energy_meV_per_magnetic_atom": 0}, {"order": "no moments", "energy_meV_per_magnetic_atom": 6.8}]}, "structure": {"cell": {"a": 17.591, "b": 5.119, "c": 6.719, "beta": 107.23}, "sites": [["Y", "4i", 0.0908, 0, 0.4495], ["Y", "4i", 0.1711, 0, 0.9836], ["Y", "4i", 0.3007, 0, 0.6661], ["Y", "4i", 0.4656, 0, 0.2098], ["Pd", "2a", 0, 0, 0], ["Cu", "4i", 0.3179, 0, 0.2733]], "relaxed_in": "r²SCAN", "starting_structure": "a calculated one from the Alexandria database"}, "ground_state": {"method": "r²SCAN", "program": "dft", "energy_above_hull_meV_per_atom": 48}, "notes_on_the_results": {"notes": ["By their coarse meshes of k-points, the list's energies can be several meV off.", "The polarisation is averaged over about 0.1 eV, and is negative since it favours the minority spin.", "DFT often gives a metal weak moments that the real one lacks, so this one's may not be real.", "This is the lowest state found from 11 collinear starts. The list's distances and energies, per magnetic atom, are from rougher runs with fewer k-points, on the structure relaxed from parallel spins. With the full k-points, and relaxed only where that promised a gain, the best other state lies 5.8 meV per magnetic atom higher. Most of the moment lies outside the spheres of the atoms that count as magnetic, so these energies aren't couplings between those atoms' spins. The atoms that count as magnetic here are 1/4 of the Y."]}}